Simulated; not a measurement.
{"formula": "Mn3SeS3", "space_group": "I-43m", "property": "relaxed structure and formation energy", "method": {"name": "r²SCAN", "program": "dft", "known_error": "On magnetic metals in our tests, it missed measured formation enthalpies by 0.08 eV per atom and volumes by 2% on average. Its competing phases and elements may have used any of our builds. Put on one zero, their energies agreed within 0.13 meV per atom in nine of ten, but about one magnetic run in fifty ended in another state."}, "notes": ["A learned potential took the relaxation's first steps, and DFT finished it. No distortion of lower symmetry was looked for, except any that an order of spins or orbitals brings, so the crystal may be unstable against one.", "The hull is built from a list of measured and predicted phases of these elements, in the same method. Most of those were relaxed by a learned potential and then loosely by DFT, which in a few left the potential's cell as it was.", "In our tests the cohesive energies of 22 transition metals missed by 0.4 eV per atom on average, and a compound carries its elements' errors in proportion.", "The states at the Fermi level are averaged over about 0.1 eV.", "Our list of phases has no other structure of this formula, so none was compared.", "Without a U, r²SCAN can turn an insulating sulfide or selenide with moments into a metal, as r²SCAN did GaV₄S₈ in our tests, though most such metals had no gap in HSE06 either.", "r²SCAN can give a metal moments that are too large, or that the real one lacks, and can choose the wrong order.", "r²SCAN's large moments on Mn made several metals' volumes over 5% too large in our tests."], "caution": "Some of these results are doubtful; see the notes after them.", "structure": {"cell": {"a": 10.188}, "sites": [["Mn", "24g", 0.1252, 0.1252, 0.3731], ["Se", "8c", 0.1274, 0.1274, 0.1274], ["S", "24g", 0.1255, 0.1255, 0.6138]], "relaxed_in": "r²SCAN", "before_relaxation": {"source": "a calculated one from the Alexandria database", "space_group": "I-43m", "cell": {"a": 10.056}, "sites": [["Mn", "24g", 0.1253, 0.1253, 0.3744], ["Se", "8c", 0.1268, 0.1268, 0.1268], ["S", "24g", 0.1251, 0.1251, 0.6158]]}}, "values": {"formation_energy_eV_per_atom": -0.91, "energy_above_hull_meV_per_atom": 51, "cohesive_energy_eV_per_atom": 3.92, "band_gap_eV": 0.0, "states_at_fermi_level_per_eV_per_atom": 0.29, "unenhanced_sommerfeld_coefficient_mJ_per_K2_per_mol_of_atoms": 0.69, "density_g_per_cm3": 4.27, "volume_Å3_per_atom": 18.88, "magnetic_order": "ferromagnetic", "kind_of_order_is_decided_in_this_method": false, "net_moment_μB_per_formula_unit": 13.0, "dimensions_of_bonding": 3, "is_polar": false, "nearest_neighbours_Å": {"Mn–S": 2.45, "Mn–Se": 2.5}, "neighbours": {"Mn": "5 S (1 at 2.45, 2 at 2.54 and 2 at 2.56 Å) and 1 Se at 2.50 Å [MnS₅Se octahedron, angles 87 to 95°]", "Se": "3 Mn at 2.50 Å", "S": "5 Mn (1 at 2.45, 2 at 2.54 and 2 at 2.56 Å)"}, "shortest_distances_of_other_pairs_Å": {"Mn–Mn": 3.57}, "lowest_mixture_of_other_formulas": [{"formula": "MnS", "space_group": "F-43m", "share_of_atoms": 0.857, "formation_energy_eV_per_atom": -1.12, "structure_is_from": "the Materials Project"}, {"formula": "Se", "share_of_atoms": 0.143}], "energy_above_that_mixture_meV_per_atom": 51}, "notes_on_the_results": {"notes": ["Through its 1 Se and 5 S, Mn shares edges with 9 Mn, and corners with 4 Mn (Mn–S–Mn 174°).", "The formation energy is relative to antiferromagnetic δ-Mn (lower in r²SCAN than its usual form), trigonal Se and orthorhombic S₈.", "The MnS in the mixture lies 45 meV per atom below its usual form, which is in space group Fm-3m (COD 9008675).", "The magnetic order is undecided, since the lowest states are too close to rank with confidence."]}, "run_times": {"relaxation_and_ground_state": ["The learned potential PET-OMat, first guess at the structure, which DFT may not use (28 atoms): 8 s on 4 vCPUs (AMD EPYC).", "r²SCAN single point (28 atoms, 3×3×3 k-mesh, spin-polarised): 23 s on 4 vCPUs (Intel Xeon).", "r²SCAN single point, 15 runs (spin-polarised): from 18 s (28 atoms, 5×5×5 k-mesh, light settings) to 2.1 min (56 atoms, 5×5×5 k-mesh) on 16 vCPUs, summing to 17 min.", "r²SCAN relaxation, 5 runs (spin-polarised): from 32 s (28 atoms, 5×5×5 k-mesh, 6 steps) to 15 min (28 atoms, 5×5×5 k-mesh, 11 steps) on 16 vCPUs, summing to 25 min.", "r²SCAN single point with band energies, 2 runs (28 atoms, 6×6×6 k-mesh, spin-polarised): 37 s (bands at 2 k-points) and 3.4 min (bands at 29 k-points) on 16 vCPUs (Intel Xeon).", "Together these used 12 vCPU-hours."]}}